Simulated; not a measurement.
{"formula": "Ca4PdAu3", "space_group": "I4/mmm", "property": "relaxed structure and formation energy", "method": {"name": "r²SCAN", "program": "dft", "known_error": "On alloys and other crystals with few anions or none in our tests, it missed measured formation enthalpies by 0.05 eV per atom and volumes by 1.5% on average. Its competing phases and elements may have used any of our builds. Put on one zero, their energies agreed within 0.13 meV per atom in nine of ten, but about one magnetic run in fifty ended in another state."}, "notes": ["A learned potential took the relaxation's first steps, and DFT finished it. No distortion of lower symmetry was looked for, except any that an order of spins or orbitals brings, so the crystal may be unstable against one.", "The values with spin–orbit coupling rest on a further run, with no atom moved. All the others leave it out.", "The hull is built from a list of measured and predicted phases of these elements, in the same method. Most of those were relaxed by a learned potential and then loosely by DFT, which in a few left the potential's cell as it was.", "In our tests the cohesive energies of 22 transition metals missed by 0.4 eV per atom on average, and a compound carries its elements' errors in proportion.", "The states at the Fermi level are averaged over about 0.1 eV.", "A label such as Au1 counts that element's sites, in the structure's order.", "The formation energy is relative to fcc Ca, fcc Pd (ferromagnetic in r²SCAN, unlike the real metal; the moments lower that metal by about 10 meV per Pd atom) and fcc Au."], "values": {"formation_energy_eV_per_atom": -0.782, "energy_above_hull_meV_per_atom": 37, "cohesive_energy_eV_per_atom": 3.62, "band_gap_eV": 0.0, "states_at_fermi_level_per_eV_per_atom": 0.6, "unenhanced_sommerfeld_coefficient_mJ_per_K2_per_mol_of_atoms": 1.42, "density_g_per_cm3": 7.74, "volume_Å3_per_atom": 22.99, "magnetic_order": "none", "formation_energy_with_spin_orbit_eV_per_atom": -0.784, "band_gap_with_spin_orbit_eV": 0.0, "states_at_fermi_level_with_spin_orbit_per_eV_per_atom": 0.59, "dimensions_of_bonding": 3, "is_polar": false, "nearest_neighbours_Å": {"Ca–Au": 3.09, "Ca–Pd": 3.09}, "neighbours": {"Ca": "6 Au (4 at 3.09 and 2 at 3.13 Å), 2 Pd at 3.09 Å and 6 Ca (1 at 3.56, 4 at 3.58 and 1 at 3.61 Å)", "Pd": "8 Ca at 3.09 Å and 6 Au (2 at 3.55 and 4 at 3.58 Å)", "Au1": "8 Ca at 3.09 Å and 4 Pd at 3.58 Å", "Au2": "8 Ca (4 at 3.09 and 4 at 3.13 Å), 1 Pd at 3.55 Å and 5 Au (4 at 3.58 and 1 at 3.62 Å)"}, "lowest_mixture_of_other_formulas": [{"formula": "Ca2PdAu", "space_group": "P2_1/m", "share_of_atoms": 0.5, "formation_energy_eV_per_atom": -0.785, "structure_is_from": "Alexandria"}, {"formula": "CaAu", "space_group": "P2_1/m", "share_of_atoms": 0.5, "formation_energy_eV_per_atom": -0.853, "structure_is_by_analogy": true}], "energy_above_that_mixture_meV_per_atom": 37}, "structure": {"cell": {"a": 5.063, "c": 14.351}, "sites": [["Ca", "8g", 0, 0.5, 0.1241], ["Pd", "2a", 0, 0, 0], ["Au", "2b", 0, 0, 0.5], ["Au", "4e", 0, 0, 0.2474]], "relaxed_in": "r²SCAN", "before_relaxation": {"source": "a calculated one from the Alexandria database", "space_group": "I4/mmm", "cell": {"a": 5.113, "c": 14.425}, "sites": [["Ca", "8g", 0, 0.5, 0.1234], ["Pd", "2a", 0, 0, 0], ["Au", "2b", 0, 0, 0.5], ["Au", "4e", 0, 0, 0.2476]]}}, "notes_on_the_results": {"notes": ["Another structure of this formula, one from OQMD in space group Pmm2, lies 35 meV per atom below the crystal. That structure has a formation energy of −0.817 eV per atom and 24.7 Å³ per atom, and is listed with 8 atoms in its primitive cell. On its own mesh of k-points, that structure's gap is zero in r²SCAN.", "No lower state came from starting with parallel or opposed spins."]}, "run_times": {"relaxation_and_ground_state": ["The learned potential PET-MAD, first guess at the structure, which DFT may not use (8 atoms): 11 s on 4 vCPUs (AMD EPYC).", "r²SCAN single point, 11 runs: from 11 s (8 atoms, 200 k-points, spin-polarised, light settings) to 42 s (16 atoms, 100 k-points, spin-polarised, light settings) on 4 vCPUs, summing to 4.4 min.", "r²SCAN relaxation (8 atoms, 243 k-points, 4 steps): 15 s on 4 vCPUs (AMD EPYC).", "r²SCAN single point with band energies (8 atoms, 243 k-points, bands at 128 k-points): 16 s on 4 vCPUs (AMD EPYC).", "r²SCAN single point with density of states (8 atoms, 147 k-points, 1,176-point k-mesh for the density of states): 17 s on 4 vCPUs (AMD EPYC).", "r²SCAN+SOC single point with density of states (8 atoms, 147 k-points, 1,176-point k-mesh for the density of states): 28 s on 16 vCPUs (AMD EPYC).", "Together these used 29 vCPU-minutes."]}}